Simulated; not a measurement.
{"material": "amorphous SiO₂/largely crystalline HfO₂ with an oxide layer of 75% Pm and 25% Mg", "family": "dipole layers between amorphous silica and largely crystalline hafnia", "design": {"dopant": "Pm", "codopant": "Mg", "share": 25}, "added_cations_1e14_per_cm2": {"Mg": 1.81, "Pm": 5.44}, "method": "Learned potentials made this structure. NEP89 quenched the two films, and PET-MAD relaxed them, and then, with every mass set to 25 u, melted the middle of the stack at 5000 K, held it at 3200 K for 4.5 ps, cooled it to 1400 K in 9 ps and then to 100 K, and relaxed it. r²SCAN in our DFT code at 500 eV (PAW, Γ point, dipole correction) then relaxed it for up to 12 steps, towards 0.12 eV/Å. Atoms tagged 0 stayed where the potentials put them, and those tagged 2 moved as one body. The undoped stacks' and crystalline oxides' values were calculated beforehand in our DFT code, with the same PAW files. A threshold shift is the vacuum step of a blank, which is the same stack with a layer of HfO₂, less this stack's. The learned potential is poor for open 4f shells, so it melted La in place of Pm, and only the DFT relaxation tells the two apart. There Pm is trivalent, with its 4f electrons held in the core, so their levels are left out of the gap.", "check_against_measurements": "This method missed its check: for six elements, differences between mean shifts were 0.32 V off, where 0.25 was allowed and predicting no change gives 0.44. That supports a large change's direction, and not its size. The other quantities are unchecked. No measured shift was compared for Pm.", "limits": "There is no silicon channel, gate metal or fixed charge, and the layer was put at the interface by hand. The potentials have no explicit long-range electrostatics. PET-MAD's energies favour large dipoles more than r²SCAN's do, so it probably exaggerates differences between layers. The slab's free faces can set its gap. The melt's height is fixed by an assumed volume for each oxide, which the added thickness mostly repeats.", "note": "This is one small glass. Its step scatters from glass to glass by 0.6 to 1.2 V, depending on the layer, so only the mean of many is a prediction. A state's shares are as our DFT code divides it among the atoms, and another division would give other shares.", "caution": "Some of these results are doubtful; see the notes after them.", "zero_of_the_shifts": "The blank only adds HfO₂ to HfO₂, which should shift nothing, yet its vacuum step lies 0.26 ± 0.05 V from that of the stack with no layer, for an unknown cause. So the zero of these shifts is unsure by about that much, and those from the blank were mostly more negative than the measured ones.", "threshold_shift_of_all_cells_V": {"mean": -0.619, "standard_error": 0.078, "cells": 128, "mean_from_the_stack_with_no_layer": -0.355}, "r2SCAN": {"vacuum_step_hafnia_less_silica_eV": -1.699, "slab_gap_eV": 3.979, "highest_filled_state_shares": {"O": 0.96, "Si": 0.01, "Hf": 0.01, "Pm": 0.03, "Mg": 0.0}, "lowest_empty_state_shares": {"O": 0.43, "Si": 0.0, "Hf": 0.54, "Pm": 0.03, "Mg": 0.0}, "threshold_shift_V": 0.072, "largest_force_left_eV_per_angstrom": 0.619, "dopants": {"Mg": {"effective_coordination_number": 4.23, "oxygen_bond_angstrom": 2.006, "share_of_its_oxygens_on_Si": 0.56, "share_of_its_oxygens_on_Hf": 0.67}, "Pm": {"effective_coordination_number": 4.85, "oxygen_bond_angstrom": 2.358, "share_of_its_oxygens_on_Si": 0.43, "share_of_its_oxygens_on_Hf": 0.57}}, "Si_O_Si_bridges": 42, "oxygens_on_one_Si": 12, "O_O_bonds": 0}, "structure_from_the_learned_potentials": {"cell_angstrom": [10.5, 10.5, 29.0], "elements": "O O O Si O Si Si Si O O O O O O Si O Si Si O O O O O O Si O Si O O Si Si Si O Si O O O Si Si O O O O O O O O Si O O O Si O Si O O O O O O Si O Si O Si O Si O Si O Si O O O O O O O Hf O O O O O O Hf Hf Hf O Hf O Hf O O Hf O O O O O O O O O O Hf O O Hf O O O O Hf O Hf Hf O O O O Hf O Hf O O Hf O O O Hf Hf O O Hf Hf Hf Hf O Hf Hf O O Hf O Pm Pm O Mg O O Pm Mg O O O O O O O Pm Pm Pm", "tags": "1010001111111110011110001100010101011111001110111010111000000010011100001121121121221222111112221212112112221122111122222121122111112122222122211111111111111111111", "positions_angstrom": [[4.014, 9.879, 12.143], [4.009, 0.845, 5.722], [1.599, 0.852, 11.859], [4.506, 9.771, 5.837], [3.148, 3.468, 6.19], [2.521, 4.906, 6.786], [3.234, 4.918, 9.713], [9.119, 2.944, 9.291], [6.502, 9.619, 12.508], [9.863, 6.04, 10.823], [9.677, 10.376, 11.296], [1.089, 4.335, 13.443], [1.863, 5.537, 10.215], [8.141, 7.481, 12.273], [6.747, 3.079, 11.402], [4.399, 2.02, 8.082], [7.486, 9.611, 6.028], [4.268, 2.204, 9.664], [6.035, 4.119, 12.428], [3.585, 0.91, 10.291], [8.835, 8.258, 9.852], [7.993, 0.663, 5.887], [10.472, 0.589, 6.272], [8.596, 8.468, 5.614], [5.387, 9.3, 11.404], [5.301, 7.65, 11.412], [9.773, 7.464, 6.17], [3.448, 8.718, 5.126], [9.188, 4.302, 8.3], [3.206, 0.819, 11.859], [3.411, 1.947, 6.785], [8.52, 6.952, 10.81], [0.634, 7.739, 5.281], [0.052, 1.186, 11.408], [2.069, 1.305, 7.443], [3.372, 5.643, 13.775], [1.399, 6.834, 12.384], [9.832, 7.054, 14.975], [0.886, 6.613, 10.881], [7.99, 3.385, 10.377], [2.666, 6.396, 6.078], [0.243, 10.16, 8.667], [7.219, 6.106, 10.316], [3.208, 3.362, 10.059], [10.048, 1.908, 12.818], [9.349, 5.873, 6.097], [5.737, 9.726, 9.863], [1.779, 5.765, 13.569], [0.925, 8.007, 10.052], [8.902, 1.745, 8.166], [5.68, 2.45, 10.36], [9.834, 4.478, 6.811], [4.609, 5.489, 10.314], [8.546, 1.756, 13.448], [10.355, 2.32, 10.208], [1.863, 9.152, 6.966], [10.144, 7.732, 7.747], [6.03, 9.548, 5.256], [9.42, 3.087, 6.006], [0.948, 4.583, 6.96], [9.185, 1.55, 6.565], [3.348, 5.159, 8.143], [5.703, 6.635, 10.178], [7.209, 9.273, 7.591], [2.166, 7.961, 5.852], [7.346, 1.899, 12.378], [10.256, 8.64, 9.107], [8.702, 2.873, 14.57], [1.078, 0.036, 7.327], [4.611, 9.432, 7.435], [5.838, 8.989, 8.389], [5.655, 7.423, 8.778], [0.602, 2.472, 18.22], [0.564, 0.762, 20.203], [1.695, 4.328, 23.822], [3.749, 9.331, 15.184], [5.822, 6.29, 18.135], [4.134, 0.819, 23.872], [9.919, 0.687, 18.371], [8.595, 9.468, 17.97], [1.73, 2.581, 21.865], [8.29, 0.912, 19.568], [1.694, 0.828, 23.818], [6.947, 7.822, 23.822], [5.483, 2.419, 18.149], [5.572, 4.322, 22.348], [0.323, 4.325, 22.346], [8.24, 6.071, 23.446], [9.816, 0.706, 16.367], [10.006, 4.356, 18.325], [9.813, 7.778, 16.479], [2.007, 6.122, 19.691], [3.308, 9.48, 18.091], [4.137, 4.321, 23.872], [5.571, 0.82, 22.35], [9.384, 0.824, 23.874], [3.137, 7.812, 20.041], [1.732, 9.573, 21.864], [0.587, 7.818, 20.204], [9.387, 4.323, 23.872], [5.769, 2.483, 15.002], [0.512, 4.332, 20.21], [9.703, 2.576, 22.056], [10.053, 4.258, 16.391], [0.915, 6.563, 14.83], [8.238, 9.571, 23.448], [9.708, 9.576, 22.058], [4.455, 2.571, 22.059], [7.208, 9.65, 19.689], [0.654, 9.488, 18.242], [6.982, 6.073, 21.863], [9.706, 6.073, 22.053], [5.805, 7.828, 20.246], [6.834, 2.508, 19.614], [8.276, 3.278, 18.389], [9.765, 7.731, 18.603], [8.237, 2.573, 23.449], [4.456, 9.57, 22.056], [6.983, 9.567, 21.865], [6.946, 4.325, 23.819], [1.696, 7.822, 23.816], [8.707, 9.554, 15.777], [1.733, 6.07, 21.86], [4.54, 3.728, 14.015], [0.652, 6.155, 18.245], [4.457, 6.071, 22.056], [0.321, 0.826, 22.349], [8.294, 7.911, 19.979], [3.147, 3.45, 15.532], [6.15, 4.362, 20.192], [2.028, 9.628, 19.741], [1.863, 2.583, 19.806], [9.388, 7.821, 23.869], [5.829, 0.756, 20.248], [0.324, 7.822, 22.344], [5.575, 7.82, 22.349], [2.988, 6.07, 23.444], [2.986, 2.572, 23.447], [4.136, 7.82, 23.873], [7.026, 6.179, 19.728], [2.988, 9.569, 23.446], [6.98, 2.571, 21.866], [6.944, 0.822, 23.819], [4.6, 7.918, 18.582], [6.9, 8.864, 15.334], [5.401, 0.211, 14.404], [6.449, 7.014, 13.893], [5.86, 9.524, 18.235], [8.592, 9.4, 12.55], [5.641, 5.14, 15.174], [8.638, 5.907, 18.528], [7.574, 4.037, 15.997], [4.648, 0.609, 18.58], [3.848, 1.847, 12.957], [2.924, 4.27, 19.296], [8.294, 0.294, 14.107], [9.652, 8.528, 14.226], [3.033, 0.997, 19.625], [8.536, 6.115, 14.803], [3.203, 6.666, 17.69], [2.192, 8.391, 16.214], [4.264, 4.456, 17.295], [0.721, 2.864, 15.032]]}, "structure_after_r2SCAN": {"cell_angstrom": [10.5, 10.5, 29.0], "elements": "O O O Si O Si Si Si O O O O O O Si O Si Si O O O O O O Si O Si O O Si Si Si O Si O O O Si Si O O O O O O O O Si O O O Si O Si O O O O O O Si O Si O Si O Si O Si O Si O O O O O O O Hf O O O O O O Hf Hf Hf O Hf O Hf O O Hf O O O O O O O O O O Hf O O Hf O O O O Hf O Hf Hf O O O O Hf O Hf O O Hf O O O Hf Hf O O Hf Hf Hf Hf O Hf Hf O O Hf O Pm Pm O Mg O O Pm Mg O O O O O O O Pm Pm Pm", "tags": "1010001111111110011110001100010101011111001110111010111000000010011100001121121121221222111112221212112112221122111122222121122111112122222122211111111111111111111", "positions_angstrom": [[4.106, 9.987, 12.17], [4.009, 0.845, 5.722], [1.65, 0.948, 11.941], [4.506, 9.771, 5.837], [3.148, 3.468, 6.19], [2.521, 4.906, 6.786], [3.246, 4.947, 9.714], [9.146, 2.955, 9.266], [6.647, 9.87, 12.322], [9.937, 6.179, 11.056], [9.709, 10.614, 11.318], [1.747, 4.463, 13.271], [1.791, 5.457, 10.114], [8.08, 7.621, 12.343], [6.776, 3.097, 11.337], [4.399, 2.02, 8.082], [7.486, 9.611, 6.028], [4.315, 2.189, 9.665], [5.983, 4.159, 12.258], [3.534, 0.935, 10.272], [8.907, 8.317, 9.94], [7.993, 0.663, 5.887], [10.472, 0.589, 6.272], [8.596, 8.468, 5.614], [5.441, 9.411, 11.374], [5.405, 7.762, 11.471], [9.773, 7.464, 6.17], [3.448, 8.718, 5.126], [9.188, 4.302, 8.3], [3.26, 0.902, 11.869], [3.411, 1.947, 6.785], [8.551, 7.039, 10.932], [0.634, 7.739, 5.281], [0.136, 1.373, 11.427], [2.069, 1.305, 7.443], [3.786, 6.074, 13.925], [1.841, 6.928, 12.162], [10.244, 7.389, 14.723], [0.988, 6.634, 10.834], [7.986, 3.412, 10.3], [2.666, 6.396, 6.078], [0.243, 10.16, 8.667], [7.26, 6.189, 10.373], [3.361, 3.413, 10.11], [10.2, 2.218, 12.809], [9.349, 5.873, 6.097], [5.715, 9.776, 9.817], [2.244, 5.972, 13.424], [0.994, 7.999, 9.964], [8.902, 1.745, 8.166], [5.746, 2.281, 10.382], [9.834, 4.478, 6.811], [4.532, 5.669, 10.358], [8.713, 2.086, 13.483], [10.43, 2.444, 10.175], [1.863, 9.152, 6.966], [10.144, 7.732, 7.747], [6.03, 9.548, 5.256], [9.42, 3.087, 6.006], [0.948, 4.583, 6.96], [9.185, 1.55, 6.565], [3.348, 5.159, 8.143], [5.729, 6.714, 10.229], [7.209, 9.273, 7.591], [2.166, 7.961, 5.852], [7.489, 2.12, 12.438], [10.284, 8.642, 9.093], [8.859, 3.17, 14.632], [1.078, 0.036, 7.327], [4.611, 9.432, 7.435], [5.838, 8.989, 8.389], [5.655, 7.423, 8.778], [1.248, 2.826, 17.864], [1.283, 1.126, 19.851], [2.458, 4.686, 23.462], [4.742, 8.746, 14.904], [6.582, 6.604, 17.732], [4.897, 1.176, 23.512], [10.592, 1.042, 18.017], [9.212, 9.821, 17.673], [2.493, 2.939, 21.505], [8.97, 1.283, 19.213], [2.457, 1.185, 23.458], [7.71, 8.18, 23.463], [6.194, 2.869, 17.839], [6.334, 4.68, 21.989], [1.086, 4.682, 21.986], [9.003, 6.429, 23.086], [10.445, 1.034, 16.02], [10.743, 4.727, 17.995], [10.442, 8.157, 16.189], [2.769, 6.44, 19.332], [3.853, 9.609, 17.574], [4.9, 4.678, 23.513], [6.334, 1.178, 21.99], [10.147, 1.181, 23.514], [3.895, 8.145, 19.657], [2.495, 9.93, 21.504], [1.348, 8.144, 19.854], [10.15, 4.68, 23.512], [5.778, 2.367, 14.889], [1.244, 4.686, 19.858], [10.466, 2.933, 21.696], [10.679, 4.654, 16.076], [1.282, 6.811, 14.559], [9.001, 9.928, 23.088], [10.471, 9.934, 21.699], [5.218, 2.928, 21.699], [7.872, 10.012, 19.331], [1.248, 9.836, 17.946], [7.744, 6.431, 21.503], [10.469, 6.431, 21.693], [6.52, 8.188, 19.84], [7.554, 2.894, 19.293], [8.975, 3.714, 18.107], [10.472, 8.106, 18.296], [9.0, 2.93, 23.089], [5.219, 9.927, 21.696], [7.746, 9.925, 21.505], [7.709, 4.682, 23.459], [2.459, 8.179, 23.456], [9.201, 9.85, 15.55], [2.495, 6.427, 21.5], [4.746, 3.697, 13.917], [1.384, 6.53, 17.885], [5.22, 6.428, 21.696], [1.083, 1.184, 21.989], [9.009, 8.271, 19.655], [3.392, 3.682, 15.512], [6.875, 4.742, 19.87], [2.731, 9.922, 19.316], [2.549, 2.88, 19.438], [10.151, 8.178, 23.509], [6.527, 1.131, 19.886], [1.086, 8.18, 21.984], [6.338, 8.178, 21.989], [3.75, 6.428, 23.085], [3.749, 2.93, 23.087], [4.899, 8.178, 23.513], [7.739, 6.545, 19.364], [3.751, 9.927, 23.087], [7.743, 2.929, 21.506], [7.706, 1.179, 23.459], [5.319, 8.238, 18.143], [7.422, 9.044, 15.179], [5.916, 0.241, 14.282], [6.394, 7.221, 13.999], [6.476, 9.923, 17.884], [8.653, 9.53, 12.454], [6.085, 5.14, 15.082], [9.351, 6.27, 18.168], [8.22, 4.696, 15.982], [5.378, 1.055, 18.184], [3.902, 1.966, 12.916], [3.646, 4.558, 19.037], [8.459, 0.587, 14.079], [10.011, 8.807, 13.92], [3.714, 1.292, 19.131], [8.934, 6.468, 14.734], [3.934, 6.791, 17.448], [2.939, 8.09, 15.863], [4.838, 4.617, 17.002], [1.114, 3.068, 14.864]]}, "notes_on_the_results": {"known_limit": "Where our DFT code holds a lanthanide's 4f shell in the core, it uses pslibrary's PAW files with an added f projector. That projector was set by agreement with VASP, so a repeat in VASP isn't wholly independent. "}, "run_times": ["melt and quench of 2 cells with the learned potential PET-MAD, 64 runs (163 atoms): 2,687 to 6,973 s each on 4 vCPUs (AMD EPYC, Intel Xeon).", "r²SCAN relaxation in our DFT code, 128 runs (163 atoms): 160 to 1,145 s each on 16 vCPUs (AMD EPYC, Intel Xeon).", "HSE06 single point in our DFT code, 4 runs (163 atoms): 549 to 961 s each on 16 vCPUs (AMD EPYC, Intel Xeon)."]}